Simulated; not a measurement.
{"formula": "CdSiAsP", "space_group": "Cc", "property": "point defect", "of": {"defect": "interstitial H"}, "method": {"name": "HSE06 supercell at one k-point, with the atoms held where r²SCAN left them after a search in PBEsol, and corrected for its size", "program": "VASP 6.6.1, with our DFT code for the band gap and the permittivities, and pydefect 0.10.1 for the correction", "known_error": "Hydrogen's levels were 0.09 eV from measured ones on average in eight semiconductors."}, "notes": ["Charges from +1 to −1 were calculated, in a supercell of 48 atoms whose images lie 10.6 Å apart. There, at one mean-value k-point, away from Γ, VASP relaxed eleven defect structures with PBEsol, and then, with r²SCAN, the best at each charge that the defect held. A relaxation stops, often at its first step in the second functional, once it is predicted to gain under 4 meV more in the first or 8 meV in the second, and that gain is counted. One that runs out of steps may have up to 50 meV left. The size correction (after Kumagai and Oba) uses a static permittivity of 12.5 to 13.2 by axis.", "Only its likeliest places were calculated, so a lower one may have been missed. Only the nearest neighbours are listed, so longer bonds may be left out.", "The remaining notes are on the crystal's structure and ground state.", "The gap in r²SCAN is typically 20 to 30% too narrow, by our tests."], "structure": {"cell": {"a": 8.217, "b": 8.213, "c": 6.694, "beta": 127.05}, "sites": [["Cd", "4a", 0, 0.1332, 0], ["Si", "4a", 0.0128, 0.38, 0.5], ["As", "4a", 0.1545, 0.1443, 0.7493], ["P", "4a", 0.1121, 0.3991, 0.251]], "relaxed_in": "r²SCAN", "starting_structure": "a calculated one from the Open Quantum Materials Database"}, "values": {"host_band_gap_eV": 1.82, "stable_charges": [1, -1], "transition_levels": [{"charges": "+1/-1", "above_valence_band_eV": 1.17, "below_conduction_band_eV": 0.65}]}, "ground_state": {"method": "r²SCAN", "program": "our DFT code", "energy_above_hull_meV_per_atom": 3, "magnetic_order": "none"}, "notes_on_the_results": {"notes": ["VASP then ran HSE06 on three of the defect's structures and on the perfect cell, with the atoms held. Those are the states that were stable in r²SCAN or might become so, and the hybrid hasn't tested any other charge. The valence-band top is the perfect cell's highest level, moved by r²SCAN's step from its k-point to the true top, and the gap of 1.8 eV is HSE06's by our DFT code.", "As the Fermi level rises through the gap, the defect's charge goes from +1 to −1. (+1/−1) lies 1.17 eV above the valence-band top and 0.65 eV below the conduction-band bottom. It takes more than one electron at once (negative U), and there the charge 0 lies 0.62 eV higher by a hydrogen-like estimate.", "Counting from the valence-band top, the study from r²SCAN's energies, in the same gap, has (+1/−1) at 1.10 eV.", "At a charge of +1, it has 1 P at 1.43 Å. At a charge of −1, it has 1 Si at 1.51 Å."]}, "run_times": {"this_property": ["Our DFT code, r²SCAN single point (8 atoms, 60 k-points): 10 s on 4 vCPUs (AMD EPYC).", "Our DFT code, HSE06 single point with band energies (8 atoms, 80 k-points, bands at 4 k-points): 86 s on 16 vCPUs (AMD EPYC).", "Our DFT code, r²SCAN single point with band energies (8 atoms, 5×5×5 k-mesh, bands at 4 k-points): 13 s on 4 vCPUs (AMD EPYC).", "Our DFT code, r²SCAN DFPT Γ-point phonons, permittivity and Born charges with their ground state (8 atoms, 128 k-points, further k-points of its own for the field's response): 90 s on 16 vCPUs (AMD EPYC).", "pydefect, finite-size charge corrections, 13 runs: 2 to 3 s each on 4 vCPUs (AMD EPYC), summing to 27 s.", "Its runs, timed or not, include those on the perfect crystal, and the semilocal search for the defect's structures."]}}